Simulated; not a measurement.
{"formula": "BaCa2MoN4", "space_group": "Pmn2_1", "property": "Bader charges", "method": {"name": "r²SCAN, with Bader's analysis of the density", "program": "our DFT code", "known_error": "In our tests on over 100 crystals, our DFT code's and VASP's mean charges of an element differed by 0.01 e in the median, and by about 0.3 e at most, in perchlorates, where our DFT code's match a calculation with all the electrons."}, "notes": ["A Bader charge is not an oxidation state: in a salt it's usually smaller, and in an alloy it also counts how the atoms share the space.", "Our own script averages the atoms' charges, and gives any maximum of the density on a bond between two like atoms of a non-metal or metalloid to those atoms.", "The remaining notes are on the crystal's structure and ground state.", "The gap in r²SCAN is typically 20 to 30% too narrow, by our tests."], "structure": {"cell": {"a": 7.934, "b": 6.324, "c": 5.848}, "sites": [["Ba", "2a", 0, 0.1522, 0], ["Ca", "4b", 0.2448, 0.329, 0.489], ["Mo", "2a", 0, 0.8058, 0.4738], ["N", "2a", 0, 0.1014, 0.5115], ["N", "2a", 0, 0.7646, 0.1591], ["N", "4b", 0.1949, 0.6817, 0.5938]], "relaxed_in": "r²SCAN", "starting_structure": "a calculated one from the Alexandria database"}, "values": {"mean_charges_e": {"Ba": 1.41, "Ca": 1.49, "Mo": 2.17, "N": -1.64}, "mean_basin_volumes_Å3": {"Ba": 27.1, "Ca": 13.8, "Mo": 12.4, "N": 19.9}}, "ground_state": {"method": "r²SCAN", "program": "our DFT code", "energy_above_hull_meV_per_atom": 58, "magnetic_order": "none"}, "notes_on_the_results": {"notes": ["The remaining notes are on the crystal's structure and ground state.", "The crystal lies 58 meV per atom above another structure of this formula, one built by analogy with a form of BaCa₂WN₄, in space group Pbca."]}, "run_times": {"this_property": ["Our DFT code, r²SCAN single point with Bader charges (16 atoms, 144 k-points): 46 s on 4 vCPUs (AMD EPYC)."]}}